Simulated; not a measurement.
{"formula": "InCrBr6", "space_group": "C2", "property": "Bader charges", "method": {"name": "r²SCAN+U+rVV10 (U = 1 eV on Cr), with Bader's analysis of the density", "program": "our DFT code", "known_error": "In our tests on over 100 crystals, our DFT code's and VASP's mean charges of an element differed by 0.01 e in the median, and by about 0.3 e at most, in perchlorates, where our DFT code's match a calculation with all the electrons."}, "notes": ["A Bader charge is not an oxidation state: in a salt it's usually smaller, and in an alloy it also counts how the atoms share the space.", "Our own script averages the atoms' charges, and gives any maximum of the density on a bond between two like atoms of a non-metal or metalloid to those atoms.", "The remaining notes are on the crystal's structure and ground state.", "In our tests on five chlorides and bromides, the gap in r²SCAN with a U was up to 1.5 eV too narrow.", "r²SCAN+U+rVV10 can choose the wrong magnetic order, or give one to a crystal that really has none."], "values": {"mean_charges_e": {"In": 1.52, "Cr": 1.49, "Br": -0.5}, "mean_basin_volumes_Å3": {"In": 15.0, "Cr": 10.2, "Br": 34.3}}, "structure": {"cell": {"a": 6.56, "b": 11.345, "c": 6.57, "beta": 108.96}, "sites": [["In", "2a", 0, 0, 0], ["Cr", "2a", 0, 0.6669, 0], ["Br", "4c", 0.2268, 0.8242, 0.2419], ["Br", "4c", 0.2345, 0.664, 0.7632], ["Br", "4c", 0.2379, 0.5129, 0.2396]], "relaxed_in": "r²SCAN+U+rVV10 (U = 1 eV on Cr)", "starting_structure": "a calculated one from the Open Quantum Materials Database"}, "ground_state": {"method": "r²SCAN+U+rVV10", "program": "our DFT code", "energy_above_hull_meV_per_atom": 7, "magnetic_order": "antiferromagnetic"}, "run_times": {"this_property": ["Our DFT code, r²SCAN+U+rVV10 single point with Bader charges (16 atoms, 96 k-points, spin-polarised): 31 s on 16 vCPUs (AMD EPYC)."]}}